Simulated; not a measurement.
{"material": "amorphous SiO₂/largely crystalline HfO₂ with an oxide layer of 75% Mg and 25% Ta", "family": "dipole layers between amorphous silica and largely crystalline hafnia", "design": {"dopant": "Mg", "codopant": "Ta", "share": 25}, "added_cations_1e14_per_cm2": {"Mg": 5.44, "Ta": 1.81}, "method": "Learned potentials made this structure. NEP89 quenched the two films, and PET-MAD relaxed them, and then, with every mass set to 25 u, melted the middle of the stack at 5000 K, held it at 3200 K for 4.5 ps, cooled it to 1400 K in 9 ps and then to 100 K, and relaxed it. r²SCAN at 500 eV (PAW, Γ point, dipole correction) then relaxed it for up to 12 steps, towards 0.12 eV/Å. Atoms tagged 0 stayed where the potentials put them, and those tagged 2 moved as one body. The undoped stacks' and crystalline oxides' values were calculated beforehand in the DFT code, with the same PAW files. A threshold shift is the vacuum step of a blank, which is the same stack with a layer of HfO₂, less this stack's.", "check_against_measurements": "This method missed its check: for six elements, differences between mean shifts were 0.32 V off, where 0.25 was allowed and predicting no change gives 0.44. That supports a large change's direction, and not its size. The other quantities are unchecked.", "limits": "There is no silicon channel, gate metal or fixed charge, and the layer was put at the interface by hand. The potentials have no explicit long-range electrostatics. PET-MAD's energies favour large dipoles more than r²SCAN's do, so it probably exaggerates differences between layers. The slab's free faces can set its gap. The melt's height is fixed by an assumed volume for each oxide, which the added thickness mostly repeats.", "note": "This is one small glass. Its step scatters from glass to glass by 0.6 to 1.2 V, depending on the layer, so only the mean of many is a prediction. A state's shares are as the DFT code divides it among the atoms, and another division would give other shares.", "zero_of_the_shifts": "The blank only adds HfO₂ to HfO₂, which should shift nothing, yet its vacuum step lies 0.26 ± 0.05 V from that of the stack with no layer, for an unknown cause. So the zero of these shifts is unsure by about that much, and those from the blank were mostly more negative than the measured ones.", "threshold_shift_of_all_cells_V": {"mean": -0.267, "standard_error": 0.081, "cells": 128, "mean_from_the_stack_with_no_layer": -0.003}, "r2SCAN": {"vacuum_step_hafnia_less_silica_eV": -1.431, "slab_gap_eV": 4.11, "highest_filled_state_shares": {"O": 0.94, "Si": 0.03, "Hf": 0.01, "Ta": 0.0, "Mg": 0.02}, "lowest_empty_state_shares": {"O": 0.39, "Si": 0.0, "Hf": 0.61, "Ta": 0.0, "Mg": 0.0}, "threshold_shift_V": 0.657, "largest_force_left_eV_per_angstrom": 0.057, "dopants": {"Mg": {"effective_coordination_number": 4.55, "oxygen_bond_angstrom": 2.042, "share_of_its_oxygens_on_Si": 0.32, "share_of_its_oxygens_on_Hf": 0.64}, "Ta": {"effective_coordination_number": 4.3, "oxygen_bond_angstrom": 1.912, "share_of_its_oxygens_on_Si": 0.3, "share_of_its_oxygens_on_Hf": 0.5}}, "Si_O_Si_bridges": 43, "oxygens_on_one_Si": 10, "O_O_bonds": 0}, "structure_from_the_learned_potentials": {"cell_angstrom": [10.5, 10.5, 29.0], "elements": "O O O O O O Si O O O O Si O Si O O O O O O Si Si O O O Si O O Si Si O O Si O O O Si Si O O O Si O Si O Si O O O O O Si Si Si O O Si Si O Si O Si O Si O O O Si O O O Si O O O Hf O O O Hf Hf Hf O O O Hf Hf O O O O O O O O O O O Hf O O Hf O Hf O Hf O O Hf Hf O O Hf O O Hf Hf Hf O O O O O Hf Hf Hf O O O O O O Hf O O O Hf Hf O O Hf Hf O O O Ta Mg Mg O Mg O Mg O O Mg O O O Mg O O O Ta", "tags": "1000110101101101010001000110101111010011010010111001100011011011001000101211222212112122121222211111122121122121211221122221211112122112111222121111111111111111111", "positions_angstrom": [[9.011, 3.964, 13.912], [0.661, 9.747, 8.417], [6.392, 0.08, 6.152], [7.056, 6.276, 8.042], [7.531, 2.785, 12.051], [6.756, 4.032, 9.847], [3.548, 4.322, 8.664], [3.666, 9.244, 13.09], [1.014, 5.761, 5.794], [2.045, 8.969, 10.781], [1.604, 8.049, 13.418], [2.032, 4.522, 6.093], [5.88, 7.534, 13.463], [6.761, 10.099, 10.043], [0.21, 8.219, 6.299], [8.647, 2.196, 9.728], [8.786, 9.761, 7.142], [3.531, 5.443, 9.785], [6.623, 9.384, 8.567], [3.448, 2.837, 9.311], [7.683, 5.137, 8.973], [7.649, 0.013, 14.7], [4.848, 4.446, 7.695], [6.923, 8.059, 6.217], [3.56, 4.6, 5.441], [10.245, 6.448, 9.793], [2.685, 4.335, 12.011], [0.083, 6.417, 8.206], [1.613, 10.136, 9.722], [8.781, 2.547, 8.167], [8.065, 8.133, 12.245], [2.58, 3.525, 14.454], [2.623, 8.364, 12.172], [3.202, 6.916, 11.784], [0.452, 0.403, 6.039], [9.933, 1.832, 12.592], [10.4, 6.648, 6.596], [6.131, 1.59, 6.72], [0.998, 5.801, 10.6], [10.111, 9.698, 12.383], [1.228, 3.154, 5.644], [8.64, 2.546, 13.193], [7.602, 1.926, 7.279], [0.953, 1.858, 6.605], [10.02, 7.94, 10.398], [5.069, 4.354, 6.088], [8.782, 5.755, 10.015], [5.946, 9.192, 11.143], [7.229, 6.137, 15.742], [2.431, 1.623, 7.215], [10.278, 2.245, 7.659], [0.479, 0.64, 12.25], [7.243, 2.57, 10.48], [3.51, 1.493, 8.407], [5.62, 2.829, 5.768], [5.017, 1.381, 7.873], [6.549, 8.694, 12.593], [3.63, 3.696, 13.192], [8.871, 6.285, 6.109], [2.56, 5.617, 11.07], [0.834, 0.726, 10.646], [7.275, 6.494, 6.45], [6.938, 0.214, 16.125], [9.14, 8.915, 11.321], [2.263, 4.556, 7.705], [8.531, 4.134, 8.035], [6.365, 1.193, 10.223], [10.399, 9.663, 6.972], [6.222, 5.468, 5.696], [3.064, 0.186, 9.216], [1.186, 8.906, 15.833], [7.186, 9.444, 7.031], [9.3, 1.049, 17.969], [4.042, 10.241, 23.546], [3.665, 10.283, 15.652], [9.166, 7.893, 19.31], [9.278, 2.595, 21.545], [7.538, 7.801, 23.501], [7.544, 10.244, 23.549], [5.79, 3.842, 23.129], [5.933, 2.774, 19.502], [7.541, 1.184, 22.024], [6.144, 1.631, 17.924], [0.297, 3.823, 19.241], [4.04, 2.548, 23.496], [3.006, 3.293, 16.323], [4.044, 6.428, 22.023], [9.291, 0.064, 21.735], [2.757, 9.787, 18.513], [4.039, 4.992, 23.554], [7.549, 1.366, 19.956], [2.284, 2.588, 21.544], [0.545, 4.988, 23.559], [9.286, 7.842, 21.543], [5.793, 0.065, 21.732], [7.792, 3.828, 19.256], [4.788, 4.811, 13.568], [7.817, 3.892, 16.54], [4.116, 0.614, 17.642], [7.466, 6.591, 19.808], [4.553, 2.155, 16.188], [5.794, 9.094, 23.121], [5.787, 2.592, 21.541], [5.35, 6.17, 14.819], [7.54, 4.993, 23.558], [9.369, 2.434, 19.44], [2.26, 1.725, 17.514], [0.535, 2.546, 23.499], [9.288, 3.843, 23.133], [5.928, 8.074, 19.459], [5.793, 5.313, 21.739], [4.103, 1.734, 19.626], [7.541, 6.432, 22.029], [5.812, 6.895, 17.799], [8.805, 9.429, 14.848], [2.295, 9.09, 23.122], [0.545, 6.426, 22.026], [7.53, 0.014, 18.206], [4.026, 7.072, 19.777], [2.3, 7.837, 21.537], [7.534, 2.55, 23.502], [4.048, 7.799, 23.494], [9.293, 5.316, 21.746], [2.052, 8.192, 19.42], [4.041, 1.179, 22.021], [0.661, 5.385, 18.162], [0.271, 9.092, 19.115], [7.627, 9.198, 19.866], [0.586, 1.35, 19.932], [0.55, 7.796, 23.493], [5.486, 9.699, 18.401], [2.293, 5.31, 21.736], [9.292, 9.095, 23.126], [5.36, 4.542, 18.737], [9.2, 6.157, 17.814], [0.543, 10.237, 23.552], [7.241, 5.338, 18.016], [3.978, 5.929, 17.904], [0.465, 6.642, 19.866], [2.289, 0.062, 21.733], [0.54, 1.178, 22.026], [2.291, 3.842, 23.129], [3.858, 7.344, 15.654], [5.794, 7.841, 21.537], [8.346, 9.987, 10.419], [9.113, 5.005, 15.474], [0.82, 0.28, 18.195], [6.59, 2.27, 16.089], [9.622, 6.725, 14.918], [10.414, 8.525, 14.246], [4.39, 4.898, 16.237], [3.586, 0.716, 13.531], [2.139, 6.884, 17.883], [1.67, 0.55, 13.269], [8.321, 7.84, 15.926], [8.36, 8.708, 17.612], [2.598, 4.364, 18.141], [7.967, 1.635, 14.394], [2.139, 2.647, 19.457], [4.3, 2.303, 12.859], [0.225, 4.535, 16.329], [6.648, 10.063, 13.494], [2.789, 8.76, 15.005]]}, "structure_after_r2SCAN": {"cell_angstrom": [10.5, 10.5, 29.0], "elements": "O O O O O O Si O O O O Si O Si O O O O O O Si Si O O O Si O O Si Si O O Si O O O Si Si O O O Si O Si O Si O O O O O Si Si Si O O Si Si O Si O Si O Si O O O Si O O O Si O O O Hf O O O Hf Hf Hf O O O Hf Hf O O O O O O O O O O O Hf O O Hf O Hf O Hf O O Hf Hf O O Hf O O Hf Hf Hf O O O O O Hf Hf Hf O O O O O O Hf O O O Hf Hf O O Hf Hf O O O Ta Mg Mg O Mg O Mg O O Mg O O O Mg O O O Ta", "tags": "1000110101101101010001000110101111010011010010111001100011011011001000101211222212112122121222211111122121122121211221122221211112122112111222121111111111111111111", "positions_angstrom": [[8.861, 3.986, 13.834], [0.661, 9.747, 8.417], [6.392, 0.08, 6.152], [7.056, 6.276, 8.042], [7.439, 2.781, 12.002], [6.72, 4.046, 9.811], [3.548, 4.322, 8.664], [3.483, 9.248, 13.028], [1.014, 5.761, 5.794], [1.99, 8.883, 10.689], [1.377, 8.053, 13.298], [2.032, 4.522, 6.093], [5.709, 7.574, 13.392], [6.675, 10.132, 10.016], [0.21, 8.219, 6.299], [8.61, 2.2, 9.723], [8.786, 9.761, 7.142], [3.505, 5.482, 9.751], [6.623, 9.384, 8.567], [3.448, 2.837, 9.311], [7.683, 5.137, 8.973], [7.429, 0.064, 14.587], [4.848, 4.446, 7.695], [6.923, 8.059, 6.217], [3.56, 4.6, 5.441], [10.199, 6.482, 9.78], [2.587, 4.259, 11.846], [0.083, 6.417, 8.206], [1.608, 10.128, 9.711], [8.781, 2.547, 8.167], [7.93, 8.155, 12.191], [2.3, 3.518, 14.257], [2.492, 8.322, 12.122], [3.117, 6.868, 11.833], [0.452, 0.403, 6.039], [9.883, 1.872, 12.543], [10.4, 6.648, 6.596], [6.131, 1.59, 6.72], [0.95, 5.867, 10.594], [9.969, 9.722, 12.358], [1.228, 3.154, 5.644], [8.558, 2.55, 13.127], [7.602, 1.926, 7.279], [0.953, 1.858, 6.605], [9.904, 7.978, 10.352], [5.069, 4.354, 6.088], [8.768, 5.743, 10.024], [5.825, 9.191, 11.049], [6.858, 6.139, 15.641], [2.431, 1.623, 7.215], [10.278, 2.245, 7.659], [0.388, 0.627, 12.257], [7.184, 2.578, 10.432], [3.51, 1.493, 8.407], [5.62, 2.829, 5.768], [5.017, 1.381, 7.873], [6.399, 8.713, 12.512], [3.456, 3.66, 13.094], [8.871, 6.285, 6.109], [2.505, 5.614, 11.02], [0.848, 0.695, 10.68], [7.275, 6.494, 6.45], [6.602, 0.304, 15.944], [9.017, 8.94, 11.28], [2.263, 4.556, 7.705], [8.531, 4.134, 8.035], [6.284, 1.221, 10.171], [10.399, 9.663, 6.972], [6.222, 5.468, 5.696], [3.064, 0.186, 9.216], [0.846, 8.954, 15.706], [7.186, 9.444, 7.031], [8.885, 1.103, 17.792], [3.626, 10.331, 23.365], [3.38, 10.373, 15.542], [8.764, 7.966, 19.137], [8.863, 2.684, 21.364], [7.123, 7.891, 23.32], [7.128, 10.333, 23.368], [5.374, 3.932, 22.948], [5.539, 2.842, 19.323], [7.125, 1.273, 21.843], [5.746, 1.686, 17.752], [-0.127, 3.89, 19.098], [3.624, 2.638, 23.315], [2.552, 3.376, 16.165], [3.629, 6.518, 21.842], [8.876, 0.154, 21.554], [2.362, 9.861, 18.362], [3.623, 5.081, 23.373], [7.137, 1.43, 19.778], [1.869, 2.678, 21.363], [0.129, 5.078, 23.378], [8.871, 7.932, 21.362], [5.378, 0.155, 21.551], [7.391, 3.881, 19.068], [4.579, 4.806, 13.491], [7.491, 3.909, 16.385], [3.717, 0.704, 17.503], [7.074, 6.654, 19.619], [4.136, 2.284, 16.081], [5.378, 9.183, 22.94], [5.372, 2.681, 21.36], [5.009, 6.232, 14.707], [7.124, 5.083, 23.377], [8.956, 2.488, 19.262], [1.832, 1.793, 17.35], [0.119, 2.636, 23.318], [8.873, 3.933, 22.952], [5.534, 8.139, 19.269], [5.377, 5.402, 21.558], [3.698, 1.81, 19.461], [7.126, 6.521, 21.848], [5.403, 6.948, 17.622], [8.532, 9.437, 14.773], [1.879, 9.18, 22.941], [0.13, 6.515, 21.845], [7.122, 0.074, 18.035], [3.625, 7.154, 19.611], [1.885, 7.927, 21.356], [7.118, 2.64, 23.321], [3.633, 7.889, 23.313], [8.877, 5.406, 21.566], [1.645, 8.267, 19.235], [3.625, 1.269, 21.84], [0.292, 5.441, 18.036], [-0.14, 9.159, 18.913], [7.233, 9.271, 19.703], [0.174, 1.412, 19.753], [0.134, 7.886, 23.312], [5.085, 9.761, 18.222], [1.877, 5.4, 21.555], [8.876, 9.184, 22.946], [4.98, 4.593, 18.539], [8.836, 6.163, 17.605], [0.127, 10.327, 23.371], [6.852, 5.403, 17.842], [3.575, 5.982, 17.764], [0.051, 6.721, 19.699], [1.874, 0.152, 21.552], [0.125, 1.268, 21.845], [1.875, 3.932, 22.948], [3.528, 7.455, 15.501], [5.378, 7.93, 21.356], [8.251, 10.053, 10.422], [8.828, 5.022, 15.397], [0.42, 0.358, 18.011], [6.197, 2.344, 15.931], [9.278, 6.744, 14.814], [10.128, 8.49, 14.151], [3.908, 5.0, 16.063], [3.457, 0.721, 13.556], [1.741, 6.946, 17.718], [1.519, 0.478, 13.35], [7.929, 7.85, 15.761], [7.886, 8.714, 17.454], [2.209, 4.424, 18.049], [7.882, 1.629, 14.297], [1.723, 2.717, 19.288], [4.18, 2.278, 12.836], [-0.023, 4.547, 16.194], [6.461, 10.119, 13.354], [2.459, 8.868, 14.883]]}, "run_times": ["melt and quench of 2 cells with the learned potential PET-MAD, 64 runs (163 atoms): 2,509 to 5,820 s each on 4 vCPUs (AMD EPYC, Intel Xeon).", "r²SCAN relaxation, 128 runs (163 atoms): 96 to 949 s each on 16 vCPUs (AMD EPYC, Intel Xeon).", "HSE06 single point, 4 runs (163 atoms): 372 to 1,101 s each on 16 vCPUs (AMD EPYC, Intel Xeon)."]}